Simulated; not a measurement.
{"formula": "TaP2Se6", "space_group": "R3", "property": "electric field gradients and quadrupole couplings", "method": {"name": "r²SCAN+rVV10", "program": "dft", "known_error": "In our tests on 74 crystals, 83 quadrupole couplings of various elements lay typically 10% from the measured ones, and within 25% four times in five, though small ones can be far off."}, "notes": ["The gradients are for atoms at rest. Vzz is the tensor's principal value of largest size. A coupling is the size of eQVzz/h, for the isotope's tabulated quadrupole moment Q (Stone, IAEA, INDC(NDS)-0833, 2021). A site's number counts its element's sites in the structure's order.", "Spin–orbit coupling is left out, which can move the gradients at and beside Ta. In our tests it moved some heavy elements' by next to nothing, and Bi's in Bi₂Se₃ by over half."], "caution": "The crystal's structure or ground state is in some doubt; see the notes after the results.", "structure": {"cell": {"a": 6.312, "c": 19.454}, "sites": [["Ta", "3a", 0, 0, 0], ["P", "3a", 0, 0, 0.2726], ["P", "3a", 0, 0, 0.3858], ["Se", "9b", 0.0142, 0.3352, 0.7443], ["Se", "9b", 0.0173, 0.6563, 0.5763]], "relaxed_in": "r²SCAN+rVV10", "starting_structure": "a calculated one from the Alexandria database"}, "values": {"sites": {"Ta": {"Vzz_1e21_V_per_m2": -0.78, "asymmetry": 0.0, "Vzz_axis": "along c", "isotope": "181Ta", "quadrupole_coupling_size_MHz": 59.7, "highest_NQR_line_MHz": 12.8}, "P1": {"Vzz_1e21_V_per_m2": -0.42, "asymmetry": 0.0}, "P2": {"Vzz_1e21_V_per_m2": -2.61, "asymmetry": 0.0}, "Se1": {"Vzz_1e21_V_per_m2": 42.2, "asymmetry": 0.14}, "Se2": {"Vzz_1e21_V_per_m2": 44.1, "asymmetry": 0.29}}}, "ground_state": {"method": "r²SCAN+rVV10", "program": "dft", "energy_above_hull_meV_per_atom": 54, "magnetic_order": "none"}, "notes_on_the_results": {"notes": ["By Löwdin's projections, Ta's d orbitals hold 3.69 electrons, and dxy + dx²−y² − (dxz + dyz)/2 − dz² is +0.08, with z along the axis of Vzz. These counts move charge from anions to cations, so they compare only between sites with like neighbours, and to about 0.03 electron. A positive imbalance makes Vzz more positive, but uneven p orbitals, which aren't counted, often outweigh it.", "At P1, P2, Se1 and Se2, a coarser mesh of k-points may change the gradient by up to a quarter, or by 0.04 × 10²¹ V/m² where it is small.", "The remaining notes are on the crystal's structure and ground state.", "Started from a learned potential's guess instead, DFT relaxes the crystal into another form, with space group P1 and 25.32 Å³ per atom, which is 6 meV per atom lower, and which the energy above the hull doesn't count."]}, "run_times": {"this_property": ["r²SCAN+rVV10 single point with electric field gradients, 2 runs (9 atoms): 27 s (800 k-points) and 43 s (1,960 k-points) on 16 vCPUs (AMD EPYC).", "r²SCAN+rVV10 single point (9 atoms, 448 k-points): 19 s on 16 vCPUs (AMD EPYC).", "Together these used 24 vCPU-minutes."]}}